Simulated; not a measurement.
{"formula": "BaNiCuAs2", "space_group": "I-4m2", "property": "surface energy and work function", "of": {"face": "(1 0 1)", "terminations": ["half a plane of Ba, with Ni at 0.98 Å beneath it as cut", "half a plane of Ba, with Cu at 0.98 Å beneath it as cut"]}, "method": {"name": "r²SCAN on a slab", "program": "dft", "known_error": "In our r²SCAN tests, work functions were 0.2 eV too low on average and up to 0.7 (37 faces of 16 crystals), and five elements' mean surface energies within 21% of measurement; compounds' are untested."}, "notes": ["The slab has no spin, so any moment that Ni would take up at the face is left out.", "The surface stress is rough: in our test on one face of a metal, it went from 0.8 to 1.9 N/m with the mesh and the thickness.", "The cut leaves half of one plane on each side, and a face that ends in a whole plane can have very different values.", "The cut breaks 15.3 Ba–As (3.43 Å), 7.7 Ni–Cu (2.93 Å), 3.8 Cu–As (2.39 Å) and 3.8 Ni–As (2.39 Å) bonds per nm², for the two new faces together.", "The slab's two sides differ, so its energy and stress are their means, and any pair of numbers is in the order of the terminations.", "The slab is bare and stoichiometric. A learned potential (PET-OMat) chose its cut and starting positions, from which r²SCAN relaxed it, with its middle held. A reconstruction may have been missed, and no other thickness was tried."], "structure": {"cell": {"a": 4.147, "c": 11.888}, "sites": [["Ba", "2a", 0, 0, 0], ["Ni", "2c", 0, 0.5, 0.25], ["Cu", "2d", 0, 0.5, 0.75], ["As", "4e", 0, 0, 0.3498]], "relaxed_in": "r²SCAN", "starting_structure": "a calculated one from the Alexandria database", "slab": {"atoms": 40, "thickness_A": 15.7, "surface_cell": {"a": 6.63, "b": 8.29, "gamma": 71.8}}}, "values": {"mean_surface_energy_J_per_m2": 0.75, "work_function_eV": [2.63, 2.44], "mean_tensile_surface_stress_averaged_over_directions_N_per_m": 0.8, "outer_atoms_move_out_from_slab_middle_A": [{"Ba": -0.19}, {"Ba": -0.22}]}, "ground_state": {"method": "r²SCAN", "program": "dft", "energy_above_hull_meV_per_atom": 21, "magnetic_order": "none"}, "notes_on_the_results": {"notes": ["Another cut of this face gives 0.72 J/m², as the mean of its two sides."]}, "run_times": {"this_property": ["The learned potential PET-OMat, first guess at the structure, which DFT may not use (5 atoms): 10 s on 4 vCPUs (AMD EPYC).", "The learned potential PET-OMat, screening and relaxations of candidate slabs, 3 runs (at most 112 atoms): from 46 s (1 face) to 3.3 min (12 faces) on 16 vCPUs (AMD EPYC), summing to 4.9 min.", "r²SCAN relaxation in a fixed cell, 4 runs (cell with vacuum): from 70 s (30 atoms, 49 k-points, 5 steps) to 3.4 min (40 atoms, 30 k-points, 5 steps) on 16 vCPUs (Intel Xeon), summing to 9.4 min.", "r²SCAN single point, 6 runs: from 32 s (10 atoms, 1,071 k-points) to 4.2 min (40 atoms, 63 k-points, cell with vacuum) on 16 vCPUs, summing to 12 min.", "r²SCAN single point, 2 runs (5 atoms): 2.6 min (3,332 k-points) and 3.1 min (2,254 k-points) on 4 vCPUs (Intel Xeon).", "Together these used 7.5 vCPU-hours.", "These runs were for 4 cuts of its faces together."]}}